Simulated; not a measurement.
{"formula": "SrAg2O3", "space_group": "Pmmn", "property": "plasma frequency and Fermi velocity", "method": {"name": "r²SCAN", "program": "The DFT code and BoltzTraP2 26.3.1", "known_error": "In our tests on 28 metals, its plasma frequencies missed the measured ones by 13% in the median and were mostly too high, most of all in the magnets Fe and FeSn, at 1.7 and 2.6 times the measured."}, "notes": ["BoltzTraP2 interpolated the bands from 477 irreducible k-points. The sums over the Fermi surface are at 300 K, without spin–orbit coupling. The plasma frequency is Drude's, unscreened. All electrons are taken to have one mean free path λ, which isn't calculated. Correlations that make electrons heavier are left out."], "caution": "Some of these results are doubtful; see the notes after them.", "values": {"plasma_frequency_eV": 3.94, "rms_fermi_velocity_1e5_m_per_s": 6.2, "resistivity_times_mean_free_path_1e-16_ohm_m2": 19.8, "lowest_plasma_frequency_eV": 0.35, "highest_plasma_frequency_eV": 6.79, "resistivity_times_mean_free_path_along_best_axis_1e-16_ohm_m2": 6.66, "resistivity_times_mean_free_path_along_worst_axis_1e-16_ohm_m2": null}, "structure": {"origin_choice": 2, "cell": {"a": 4.491, "b": 10.794, "c": 3.802}, "sites": [["Ag", "4e", 0.25, 0.584, 0.1433], ["Sr", "2a", 0.25, 0.25, 0.3601], ["O", "2b", 0.25, 0.75, 0.4099], ["O", "4e", 0.25, 0.0866, 0.8769]], "relaxed_in": "r²SCAN", "starting_structure": "a calculated one from the Alexandria database"}, "ground_state": {"method": "r²SCAN", "program": "dft", "energy_above_hull_meV_per_atom": 73, "magnetic_order": "none"}, "notes_on_the_results": {"notes": ["The plasma frequency is 6.79 eV along a, 0.60 along b and 0.35 along c, with a root mean square of 3.94. On their own k-mesh, these sums have 0.24 states per eV and atom at the Fermi level.", "The resistivity times λ is 6.66 × 10⁻¹⁶ Ω m² along a, 787 along b and 2500 along c, with a harmonic mean of 19.8. A product of over 999 isn't given as a value, since it is only rough, and the k-mesh's noise can make it far too low.", "Its free electrons move almost only along one direction. Such a metal often opens a gap by a Peierls distortion, which needs a larger cell or less symmetry than the relaxation allows.", "The remaining notes are on the crystal's structure and ground state.", "Learned potentials relaxed some other structures of this formula and put them higher, and DFT didn't calculate them, so one may still be lower.", "By the formula's charges, there are holes on its Ag or its anions, which r²SCAN may spread too far. So the real crystal may have moments or a gap, as most other salts with such holes do in our calculations."]}, "run_times": {"this_property": ["r²SCAN single point with band energies, 5 runs (12 atoms, 252 k-points): from 9 s (bands at 204 k-points) to 18 s (bands at 477 k-points) on 16 vCPUs (AMD EPYC), summing to 67 s.", "BoltzTraP2, band interpolation and Boltzmann transport, 3 runs (12 atoms, 4 bands): from 3 s (80 irreducible k-points) to 3 s (477 irreducible k-points) on 4 vCPUs (AMD EPYC), summing to 9 s.", "Together these used 18 vCPU-minutes."]}}